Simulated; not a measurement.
{"formula": "CuInO2", "space_group": "R-3m", "property": "a first look at the phonon spectrum and its stability", "method": {"name": "harmonic phonons in a learned potential, starting from the crystal as relaxed in r²SCAN", "program": "the learned potential PET-MAD", "settings": {"potential": "PET-MAD"}, "run_in": "PET-MAD", "by_quantity": ["standard entropy: PET-MAD, harmonic, on a structure that the potential relaxed and DFT didn't, at 298 K", "heat capacity: PET-MAD, harmonic, at constant volume, on a structure that the potential relaxed and DFT didn't, at 298 K", "highest phonon at Γ without LO–TO splitting: PET-MAD, harmonic, on a structure that the potential relaxed and DFT didn't"], "in_general": "The potential, and not DFT, relaxes the crystal. Force constants come from moving each atom in a supercell. A potential has no electric fields or spins, so the LO–TO splitting is missing. In PET-MAD, 14 of 217 non-magnetic crystals known at room temperature have imaginary modes, and nine in ten of the stable ones' entropies lie within 8% of measured ones (CRC Handbook; Robie and Hemingway, 1995). The potential gives the forces, and no DFT is run. Our own scripts relax the crystal, and find the force constants and frequencies at the calculated wavevectors. phonopy interpolates, and the scripts sum over its modes."}, "notes": ["Harmonic phonons in the learned potential PET-MAD, which learned r²SCAN, from moving each atom in a supercell at least 13 Å across. The potential itself relaxed the crystal, to 13.65 Å³ per atom, and every value here is for that structure, which DFT didn't relax. The potential has no electric fields, so a polar insulator's LO–TO splitting is missing, and the top of its spectrum may be too low.", "Dispersion: every mode's frequency in cm⁻¹ along three lines from Γ, in the reciprocal axes of the conventional cell, up to the wave that doubles the primitive cell. A point with * is interpolated."], "values": {"has_no_imaginary_phonon_by_a_learned_potential": true, "lowest_optical_phonon_at_Γ_(negative_if_imaginary)_by_a_learned_potential_in_cm⁻¹": 124, "highest_phonon_at_Γ_without_the_LO_shift_by_a_learned_potential_in_cm⁻¹": 659, "lowest_phonon_among_the_waves_that_double_the_cell_(negative_if_imaginary)_by_a_learned_potential_in_cm⁻¹": 34, "most_imaginary_phonon_(negative_or_0_if_there_is_none)_by_a_learned_potential_in_cm⁻¹": 0, "top_of_the_phonon_spectrum_by_a_learned_potential_in_cm⁻¹": 713, "mean_phonon_frequency_by_a_learned_potential_in_cm⁻¹": 304, "ratio_of_the_lowest_phonon_gap's_upper_edge_to_its_lower_(1_if_there_is_no_gap)_by_a_learned_potential": 1.09, "zero-point_energy_by_a_learned_potential_in_meV_per_atom": 56.6, "vibrational_entropy_at_298_K_by_a_learned_potential_in_J/(K·mol_of_atoms)": 24.7, "harmonic_heat_capacity_at_298_K_by_a_learned_potential_in_J/(K·mol_of_atoms)": 20.2}, "structure": {"cell": {"a": 3.307, "c": 17.317}, "sites": [["Cu", "3a", 0, 0, 0], ["In", "3b", 0, 0, 0.5], ["O", "6c", 0, 0, 0.1056]], "relaxed_in": "r²SCAN", "starting_structure": "a measured one from the Crystallography Open Database"}, "notes_on_the_results": {"notes": ["Stability: no mode is imaginary at the wavevectors that were calculated, and the interpolation finds none between them, though it can miss a weak instability to a uniform strain.", "At Γ the optical modes are at 124 (×2), 271, 336 (×2), 375 (×2), 602 and 659 cm⁻¹. The whole spectrum's top is 713 cm⁻¹.", "On the zone's boundary, where a wave doubles the cell, the lowest mode at each point is 34 cm⁻¹ at q = (0, 1/2, 1), 36 cm⁻¹ at q = (0, 0, 3/2) and 65 cm⁻¹ at q = (1/2, 0, 1/2). The softest has 74% of its kinetic energy on Cu and 23% on In. Cu moves furthest. Here q is in the reciprocal axes of the conventional cell.", "Branches, with each element's share of their kinetic energy: 6 from 0 to 285 cm⁻¹ (46% In, 46% Cu); 4 from 311 to 484 cm⁻¹ (93% O); 2 from 588 to 713 cm⁻¹ (90% O). The widest gap between them spans 104 cm⁻¹. The lowest gap runs from 285 to 311 cm⁻¹, and the frequency of its upper edge is 1.09 times that of its lower edge.", "The mean frequency is 304 cm⁻¹. By element it is 155 for Cu, 168 for In and 447 for O. At 298 K the root-mean-square displacement along one axis, averaged over all directions, is 0.124 Å for Cu, 0.080 Å for In and 0.085 Å for O.", "The zero-point energy is 56.6 meV per atom, and the vibrational free energy, with it, is 18 meV per atom at 298 K, −85 at 600 K and −279 at 1000 K. At 298 K the entropy is 24.7 and the heat capacity at constant volume 20.2 J/(K·mol of atoms), which is 81% of 3R. These leave out anharmonicity, thermal expansion and any part of the electrons or spins.", "Along (ζ, 0, 0), ζ = 0: 0 (×3), 124 (×2), 271, 336 (×2), 375 (×2), 602, 659; ζ = 3/8*: 67, 83, 85, 128, 203, 240, 337, 405, 406, 478, 612, 624; ζ = 3/4: 74, 85, 104, 122, 167, 235, 346, 383, 387, 451, 599, 673; ζ = 9/8*: 50, 74, 110, 112, 135, 241, 327, 376, 385, 395, 615, 693; ζ = 3/2: 34, 92, 105, 136, 174, 285, 311, 422, 431, 444, 589, 648.", "Along (ζ, ζ, 0), ζ = 0: as above; ζ = 1/6*: 56, 81, 83, 134, 189, 231, 356, 365, 413, 478, 609, 630; ζ = 1/4: 73, 75, 96, 156, 214, 226, 377, 383, 415, 465, 615, 620; ζ = 1/3*: 60, 81, 105, 161, 209, 237, 383, 395, 409, 455, 601, 634; ζ = 1/2: 34, 92, 105, 136, 174, 285, 311, 422, 431, 444, 589, 648.", "Along (0, 0, ζ), ζ = 0: as above; ζ = 3/8*: 12 (×2), 53, 121 (×2), 267, 338 (×2), 374 (×2), 606, 668; ζ = 3/4*: 23 (×2), 104, 114 (×2), 256, 342 (×2), 371 (×2), 617, 688; ζ = 9/8*: 32 (×2), 107 (×2), 147, 236, 346 (×2), 367 (×2), 629, 706; ζ = 3/2: 36 (×2), 103 (×2), 171, 221, 349 (×2), 366 (×2), 635, 713."]}, "run_times": {"this_calculation": ["The learned potential PET-MAD, relaxation, and finite-displacement phonons in a supercell (128 atoms, 24 displacements): 22 s on 4 vCPUs (AMD EPYC).", "phonopy, phonon spectrum and thermal properties from given force constants (4 atoms): 2 s on 4 vCPUs (AMD EPYC).", "phonopy, phonon dispersion from given force constants (4 atoms): 1 s on 4 vCPUs (AMD EPYC).", "Together these used 1.7 vCPU-minutes."]}}